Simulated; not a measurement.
{"formula": "ScHf2Co3", "space_group": "P-3m1", "property": "electric field gradients and quadrupole couplings", "method": {"name": "r²SCAN", "program": "dft", "known_error": "In our tests on 74 crystals, none a known magnet or with a U, 83 quadrupole couplings lay typically 10% from the measured ones, but small ones can be far off, and in four salts with nearly degenerate d orbitals Fe's Mössbauer splittings were mostly 1.6 to 3 times too large."}, "notes": ["The gradients are for atoms at rest. Vzz is the tensor's principal value of largest size. A coupling is the size of eQVzz/h, for the isotope's tabulated quadrupole moment Q (Stone, IAEA, INDC(NDS)-0833, 2021). A site's number counts its element's sites in the structure's order.", "Spin–orbit coupling is left out, which can move the gradients at and beside Hf. In our tests it moved some heavy elements' by next to nothing, and Bi's in Bi₂Se₃ by over half.", "The gradients are those of the magnetic state, whose order, uneven filling of the orbitals or slight distortion can give a site a gradient or an asymmetry that the structure's symmetry forbids. Where it makes a site's atoms differ, the largest is given. An NQR line leaves out the hyperfine field of that order, which would split it.", "The remaining notes are on the crystal's structure and ground state.", "r²SCAN puts the magnetic metals Cr, Fe and Co too low in energy beside many of their compounds, so one that has been made can seem unstable, most of all where that element is among its competing phases.", "r²SCAN can give a metal moments that are too large, or that the real one lacks, and can choose the wrong order."], "caution": "Some of these results are doubtful; see the notes after them.", "values": {"sites": {"Sc": {"Vzz_1e21_V_per_m2": 0.08, "asymmetry": 0.0, "Vzz_axis": "along c (towards a neighbouring Co)", "isotope": "45Sc", "quadrupole_coupling_size_MHz": 0.405, "highest_NQR_line_MHz": 0.087}, "Hf1": {"Vzz_1e21_V_per_m2": 1.62, "asymmetry": 0.0, "isotope": "177Hf", "quadrupole_coupling_size_MHz": 132, "highest_NQR_line_MHz": 28.3}, "Hf2": {"Vzz_1e21_V_per_m2": -1.13, "asymmetry": 0.0, "isotope": "177Hf", "quadrupole_coupling_size_MHz": 91.9, "highest_NQR_line_MHz": 19.7}, "Hf3": {"Vzz_1e21_V_per_m2": -0.89, "asymmetry": 0.0, "isotope": "177Hf", "quadrupole_coupling_size_MHz": 72.5, "highest_NQR_line_MHz": 15.5}, "Co1": {"Vzz_1e21_V_per_m2": -0.07, "asymmetry": 0.0, "isotope": "59Co", "quadrupole_coupling_size_MHz": 0.757, "highest_NQR_line_MHz": 0.162}, "Co2": {"Vzz_1e21_V_per_m2": -0.21, "asymmetry": 0.0, "isotope": "59Co", "quadrupole_coupling_size_MHz": 2.1, "highest_NQR_line_MHz": 0.449}, "Co3": {"Vzz_1e21_V_per_m2": 0.31, "asymmetry": 0.0, "isotope": "59Co", "quadrupole_coupling_size_MHz": 3.13, "highest_NQR_line_MHz": 0.67}}}, "structure": {"cell": {"a": 4.464, "c": 10.936}, "sites": [["Sc", "2d", "1/3", "2/3", 0.1652], ["Hf", "1a", 0, 0, 0], ["Hf", "1b", 0, 0, 0.5], ["Hf", "2d", "1/3", "2/3", 0.6696], ["Co", "2c", 0, 0, 0.2528], ["Co", "2d", "1/3", "2/3", 0.4199], ["Co", "2d", "1/3", "2/3", 0.917]], "relaxed_in": "r²SCAN", "starting_structure": "a calculated one from the Alexandria database"}, "ground_state": {"method": "r²SCAN", "program": "dft", "energy_above_hull_meV_per_atom": 3, "magnetic_order": "ferromagnetic"}, "notes_on_the_results": {"notes": ["At Sc, a coarser mesh of k-points changes the gradient by 24%.", "At Hf1, Hf2, Hf3, Co1, Co2 and Co3, a coarser mesh of k-points may change the gradient by up to a quarter, or by 0.04 × 10²¹ V/m² where it is small."]}, "run_times": {"this_property": ["r²SCAN single point with electric field gradients, 2 runs (12 atoms, spin-polarised): 19 s (605 k-points) and 82 s (1,125 k-points) on 16 vCPUs."]}}